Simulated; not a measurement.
{"formula": "Hf9Mo4B", "space_group": "P6_3/mmc", "property": "Bader charges", "method": {"name": "r²SCAN, with Bader's analysis of the density", "program": "our DFT code", "known_error": "In our tests on over 100 crystals, our DFT code's and VASP's mean charges of an element differed by 0.01 e in the median, and by about 0.3 e at most, in perchlorates, where our DFT code's match a calculation with all the electrons."}, "notes": ["Sites are numbered by element in the order of the structure's list, and are given only where an element's atoms differ by 0.05 e or more.", "A Bader charge is not an oxidation state: in a salt it's usually smaller, and in an alloy it also counts how the atoms share the space.", "Our own script averages the atoms' charges, and gives any maximum of the density on a bond between two like atoms of a non-metal or metalloid to those atoms.", "Electrons between the atoms, as in an electride, count as an atom's unless the density has a maximum there.", "The values leave out spin–orbit coupling."], "values": {"mean_charges_e": {"Hf": 0.85, "Mo": -1.34, "B": -2.3}, "charges_of_unlike_sites_e": {"Hf1": 0.53, "Hf2": 1.01, "Mo1": -0.71, "Mo2": -1.55}, "mean_basin_volumes_Å3": {"Hf": 17.9, "Mo": 21.9, "B": 18.6}}, "structure": {"cell": {"a": 8.541, "c": 8.476}, "sites": [["Hf", "6h", 0.5404, 0.0808, 0.25], ["Hf", "12k", 0.2037, 0.4074, 0.0551], ["Mo", "2a", 0, 0, 0], ["Mo", "6h", 0.8895, 0.779, 0.25], ["B", "2c", "1/3", "2/3", 0.25]], "relaxed_in": "r²SCAN", "starting_structure": "a measured one from the Crystallography Open Database"}, "ground_state": {"method": "r²SCAN", "program": "our DFT code", "energy_above_hull_meV_per_atom": 0, "magnetic_order": "none"}, "run_times": {"this_property": ["Our DFT code, r²SCAN single point with Bader charges (28 atoms, 6×6×6 k-mesh): 71 s on 16 vCPUs (AMD EPYC)."]}}